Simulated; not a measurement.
{"formula": "Ba3MnS5", "space_group": "I4/mcm", "property": "electric field gradients and quadrupole couplings", "method": {"name": "r²SCAN+rVV10", "program": "dft", "known_error": "In our tests on 74 crystals, none a known magnet or with a U, 83 quadrupole couplings lay typically 10% from the measured ones, but small ones can be far off, and in four salts with nearly degenerate d orbitals Fe's Mössbauer splittings were mostly 1.6 to 3 times too large."}, "notes": ["The gradients are for atoms at rest. Vzz is the tensor's principal value of largest size. A coupling is the size of eQVzz/h, for the isotope's tabulated quadrupole moment Q (Stone, IAEA, INDC(NDS)-0833, 2021). A site's number counts its element's sites in the structure's order.", "The gradients are those of the magnetic state, whose order, uneven filling of the orbitals or slight distortion can give a site a gradient or an asymmetry that the structure's symmetry forbids. Where it makes a site's atoms differ, the largest is given. An NQR line leaves out the hyperfine field of that order, which would split it.", "The remaining notes are on the crystal's structure and ground state.", "Without a U, the gap in r²SCAN+rVV10 of a compound with moments on an open d shell can be several times too narrow.", "r²SCAN+rVV10 can choose the wrong magnetic order, or give one to a crystal that really has none."], "caution": "Some of these results are doubtful; see the notes after them.", "structure": {"cell": {"a": 8.316, "c": 13.889}, "sites": [["Ba", "4a", 0, 0, 0.25], ["Ba", "8h", 0.1626, 0.6626, 0], ["Mn", "4b", 0, 0.5, 0.25], ["S", "4c", 0, 0, 0], ["S", "16l", 0.1412, 0.6412, 0.3505]], "relaxed_in": "r²SCAN+rVV10", "starting_structure": "a calculated one from the Open Quantum Materials Database"}, "values": {"sites": {"Ba1": {"Vzz_1e21_V_per_m2": -4.02, "asymmetry": 0.0, "isotope": "137Ba", "quadrupole_coupling_size_MHz": 23.0, "highest_NQR_line_MHz": 11.5}, "Ba2": {"Vzz_1e21_V_per_m2": -11.9, "asymmetry": 0.04, "isotope": "137Ba", "quadrupole_coupling_size_MHz": 68.2, "highest_NQR_line_MHz": 34.1}, "Mn": {"Vzz_1e21_V_per_m2": 1.17, "asymmetry": 0.0, "Vzz_axis": "along c", "isotope": "55Mn", "quadrupole_coupling_size_MHz": 9.35, "highest_NQR_line_MHz": 2.8}, "S1": {"Vzz_1e21_V_per_m2": 2.38, "asymmetry": 0.0, "isotope": "33S", "quadrupole_coupling_size_MHz": 3.99, "highest_NQR_line_MHz": 2.0}, "S2": {"Vzz_1e21_V_per_m2": 5.66, "asymmetry": 0.95, "isotope": "33S", "quadrupole_coupling_size_MHz": 9.5, "highest_NQR_line_MHz": 5.42}}}, "ground_state": {"method": "r²SCAN+rVV10", "program": "dft", "energy_above_hull_meV_per_atom": 51, "magnetic_order": "antiferromagnetic"}, "notes_on_the_results": {"notes": ["By Löwdin's projections, Mn's d orbitals hold 5.49 electrons, and dxy + dx²−y² − (dxz + dyz)/2 − dz² is +0.23, with z along the axis of Vzz. These counts move charge from anions to cations, so they compare only between sites with like neighbours, and to about 0.03 electron. A positive imbalance makes Vzz more positive, but uneven p orbitals, which aren't counted, often outweigh it.", "Where the asymmetry is near 1, Vzz's sign and axis say little."]}, "run_times": {"this_property": ["r²SCAN+rVV10 single point with electric field gradients (18 atoms, 75 k-points, spin-polarised): 34 s on 16 vCPUs (AMD EPYC).", "r²SCAN+rVV10 single point (18 atoms, 75 k-points, spin-polarised): 54 s on 16 vCPUs (AMD EPYC).", "Together these used 23 vCPU-minutes."]}}